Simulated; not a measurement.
{"formula": "CsVO3", "space_group": "Pbcm", "property": "relaxed structure and ground state", "method": {"name": "rev-vdW-DF2", "program": "VASP 6.6.1", "in_general": "The crystal is relaxed with density functional theory in VASP, a plane-wave PAW code, using rev-vdW-DF2, a nonlocal van der Waals functional, with spin. DFT starts from a learned potential's guess (PET-MAD or PET-OMat) where that lies near the starting structure, and from the starting structure too where the guess goes far. A few collinear magnetic orders are tried wherever a moment survives, and the relaxation keeps the starting symmetry unless such an order lowers it. All this is at 0 K, for perfectly ordered crystals, without zero-point energy, spin–orbit coupling or a Hubbard U. VASP gives the energies, forces and stresses, and our own optimiser moves the atoms and the cell, with the stress corrected for the finite cutoff."}, "structure": {"cell": {"a": 5.429, "b": 12.173, "c": 5.802}, "sites": [["Cs", "4d", 0.08, 0.0987, 0.25], ["V", "4d", 0.4512, 0.8289, 0.25], ["O", "4c", 0.4544, 0.25, 0], ["O", "4d", 0.1489, 0.8466, 0.25], ["O", "4d", 0.4102, 0.4491, 0.25]], "relaxed_in": "rev-vdW-DF2", "starting_structure": "a measured one from the Crystallography Open Database", "before_relaxation": {"space_group": "Pbcm", "cell": {"a": 5.393, "b": 12.249, "c": 5.786}, "sites": [["Cs", "4d", 0.0817, 0.099, 0.25], ["V", "4d", 0.4511, 0.8277, 0.25], ["O", "4c", 0.4545, 0.25, 0], ["O", "4d", 0.1512, 0.8459, 0.25], ["O", "4d", 0.4099, 0.4467, 0.25]]}}, "values": {"volume_Å3_per_atom": 19.17, "density_g_per_cm3": 4.02, "formation_energy_eV_per_atom": -2.505, "band_gap_eV": 3.04, "least_direct_gap_eV": 3.06, "magnetic_order": "none"}, "measured": ["Measured at an unlisted temperature: a = 5.393 Å, b = 12.249 Å and c = 5.786 Å (Hawthorne and Calvo, Journal of Solid State Chemistry 22, 157, 1977; COD 1527493). The relaxed volume is 0.3% larger. In the measured cell, the relaxed fractional coordinates put every atom within 0.03 Å of its measured place."], "notes_on_the_results": {"notes": ["Relaxed CsVO₃: space group Pbcm, 20 atoms in the primitive cell, 19.17 Å³ per atom, 4.02 g/cm³", "Neighbours: Cs has 10 O at 3.09 to 3.46 Å [2 more O at 4.13 Å]. V has 4 O (1 at 1.65, 1 at 1.66 and 2 at 1.81 Å) [VO₄ tetrahedron, uneven bonds]. O1 has 2 V at 1.81 Å (147° apart) and 2 Cs at 3.10 Å. O2 has 1 V at 1.66 Å and 4 Cs (1 at 3.09, 2 at 3.23 and 1 at 3.26 Å). O3 has 1 V at 1.65 Å and 4 Cs (1 at 3.22, 1 at 3.31 and 2 at 3.46 Å). The shortest V–V distance is 3.48 Å, Cs–V 3.79 Å and Cs–Cs 3.87 Å.", "Formation energy: −2.505 eV per atom, from bcc Cs (space group Im-3m), bcc V (space group Im-3m) and O₂ molecules.", "Magnetism: no moments survive from a start with parallel spins.", "Band gap (rev-vdW-DF2): 3.04 eV, indirect, from a point near k = (0.5, 0, 0.33) to the zone-boundary point k = (0.5, 0, 0). The least direct gap is 3.06 eV, at the zone-boundary point k = (0.5, 0, 0). Here k is in the reciprocal axes of the conventional cell."]}, "run_times": {"this_calculation": ["VASP, rev-vdW-DF2 single point, 2 runs (20 atoms): 1.8 min (18 k-points, spin-polarised, light settings) and 2.1 min (60 k-points) on 32 vCPUs.", "The learned potential PET-OMat, finite-difference Hessian to precondition DFT's relaxation (20 atoms): 11 s on 4 vCPUs (AMD EPYC).", "VASP, rev-vdW-DF2 relaxation (20 atoms, 18 k-points, 6 steps): 12 min on 32 vCPUs (Intel Xeon).", "VASP, rev-vdW-DF2 single point with band energies (20 atoms, 24 k-points, bands at 81 k-points): 5.6 min on 32 vCPUs (Intel Xeon).", "Together these used 11 vCPU-hours."]}}